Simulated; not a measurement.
{"formula": "Rb2PdBr4Cl2", "space_group": "I4/mmm", "property": "spin–orbit splittings at the band edges", "method": {"name": "r²SCAN with spin–orbit coupling", "program": "dft", "known_error": "In our tests on 11 semiconductors with no atom heavier than tellurium, r²SCAN's split-off energies were typically 5% under the measured ones (in Carrier and Wei, arXiv:cond-mat/0403409), while its gaps are usually too narrow, and its spin splittings have had only one test against measurement (Sakano et al., arXiv:1205.3005)."}, "notes": ["The bands, and so the gap, were made self-consistent with spin–orbit coupling, with no atom moved.", "The crystal has an inversion, which with time reversal keeps every level twofold, so no band's spins are split.", "Coordinates of k are in the reciprocal axes of the conventional cell."], "caution": "The crystal's structure or ground state is in some doubt; see the notes after the results.", "structure": {"cell": {"a": 7.169, "c": 10.181}, "sites": [["Rb", "4d", 0, 0.5, 0.25], ["Pd", "2a", 0, 0, 0], ["Br", "8h", 0.2448, 0.2448, 0], ["Cl", "4e", 0, 0, 0.2294]], "relaxed_in": "r²SCAN+rVV10", "starting_structure": "a calculated one from the Alexandria database"}, "values": {"r²SCAN_gap_without_the_coupling_eV": 0.52, "r²SCAN_gap_with_the_coupling_eV": 0.5, "valence_top_at": "Γ", "conduction_bottom_at": "zone-boundary point k = (0.5, 0.5, 0)", "valence_spin_splitting_meV": 0, "valence_spin_splitting_coefficient_α_eV_Å": 0, "conduction_spin_splitting_meV": 0, "conduction_spin_splitting_coefficient_α_eV_Å": 0}, "ground_state": {"method": "r²SCAN+rVV10", "program": "dft", "energy_above_hull_meV_per_atom": 4, "magnetic_order": "none"}, "notes_on_the_results": {"notes": ["Without the coupling, neither edge is a threefold level that lies clear of the other bands, so no split-off energy is given.", "The remaining notes are on the crystal's structure and ground state.", "In r²SCAN+rVV10, a gap as narrow as this crystal's is often half the real one, or less."]}, "run_times": {"this_property": ["r²SCAN single point, 2 runs (9 atoms): 7 s (144 k-points) and 8 s (75 k-points) on 4 vCPUs.", "r²SCAN single point with band energies, 2 runs (9 atoms, 5×5×5 k-mesh): 13 s (bands at 10 k-points) and 29 s (bands at 61 k-points) on 4 vCPUs (Intel Xeon).", "r²SCAN+SOC single point with band energies (9 atoms, 75 k-points, with a search for the band edges over many further k-points): 19 s on 16 vCPUs (Intel Xeon).", "Together these used 8.9 vCPU-minutes."]}}